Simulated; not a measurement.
{"formula": "PbCuAsS3", "space_group": "Pmn2_1", "property": "spontaneous polarisation and its reversal", "method": {"name": "r²SCAN, with a search for a non-polar structure from which the Berry phase could be followed, at 0 K", "program": "The DFT code, with our own scripts for that search", "known_error": "In our tests on eight crystals a second program repeated the reference's energy within about 4 meV per atom, but those references all had sound paths to their crystals, and lay less than 200 meV per atom above them."}, "notes": ["The reference was relaxed with its symmetry held, and is given with its own axes, origin and order of sites.", "The search went on to far references, which take a large shear, or a shift of over 1.2 Å for some atom or 0.56 Å as a root mean square.", "Of six far references that were found, DFT was given only the two that a learned potential, PET-OMat, chose after relaxing each itself. No value here is the potential's.", "References were sought only in the crystal's primitive cell. An antipolar order that needs a larger cell wasn't tried, and could lie far lower, even below the crystal.", "The values leave out spin–orbit coupling.", "The remaining notes are on the crystal's structure and ground state.", "r²SCAN puts Cu's and Ag's filled d levels too high, so such a compound's gap is typically 0.6 to 1.1 eV too narrow, and can close.", "With spin–orbit coupling a gap in r²SCAN is usually too narrow, so it needn't be nearer the real one than the gap without."], "caution": "Some of these results are doubtful; see the notes after them.", "values": {"spontaneous_polarisation_μC_per_cm2": null, "switching_barrier_upper_bound_meV_per_atom": null, "polar_well_depth_upper_bound_meV_per_atom": null, "ideal_switching_field_upper_bound_MV_per_cm": null, "reference_energy_above_the_crystal_meV_per_atom": 192, "reference_structure": {"space_group": "P4_2/mnm", "cell": {"a": 7.993, "c": 8.581}, "sites": [["Pb", "4f", 0.1682, 0.1682, 0], ["Cu", "4d", 0, 0.5, 0.25], ["As", "4g", 0.2779, 0.7221, 0], ["S", "4c", 0, 0.5, 0], ["S", "8j", 0.3446, 0.3446, 0.2968]]}}, "structure": {"cell": {"a": 7.611, "b": 8.148, "c": 8.961}, "sites": [["Pb", "2a", 0, 0.0483, 0], ["Pb", "2a", 0, 0.4189, 0.3081], ["Cu", "4b", 0.239, 0.226, 0.7304], ["As", "2a", 0, -0.0002, 0.4668], ["As", "2a", 0, 0.5671, 0.8815], ["S", "2a", 0, 0.2472, 0.5828], ["S", "2a", 0, 0.7177, 0.0999], ["S", "4b", 0.2249, 0.0467, 0.304], ["S", "4b", 0.2279, 0.3953, 0.9372]], "relaxed_in": "r²SCAN", "starting_structure": "a measured one from the Crystallography Open Database"}, "ground_state": {"method": "r²SCAN", "program": "dft", "energy_above_hull_meV_per_atom": 7, "magnetic_order": "none"}, "notes_on_the_results": {"notes": ["No polarisation or barrier is given. The reference is a non-polar structure halfway to the reversed crystal, but it has no gap, or one under 0.15 eV, in r²SCAN (whose gaps are usually too narrow). Each atom is taken straight to a nearby place of its kind in the reversed copy, so routes on which a group turns far, and most on which layers slide, aren't tried.", "With no path to it, a reference this high says little of how firmly the crystal is polar, and no depth is given for the polar well.", "A far one, in space group P2/c, lies 295 meV per atom above the crystal. It gives no polarisation, since it has no gap, or one under 0.15 eV, in r²SCAN (whose gaps are usually too narrow).", "A far one, in space group P2/c, lies 469 meV per atom above the crystal. It gives no polarisation, since it has no gap, or one under 0.15 eV, in r²SCAN (whose gaps are usually too narrow).", "The remaining notes are on the crystal's structure and ground state.", "The ground state's band edges weren't searched for again with spin–orbit coupling, so its gap with that may be too wide."]}, "run_times": {"this_property": ["r²SCAN relaxation, 9 runs (24 atoms): from 21 s (3×3×3 k-mesh, 11 steps) to 54 s (3×3×3 k-mesh, 17 steps) on 16 vCPUs, summing to 5.0 min.", "The learned potential PET-OMat, screening of polarisation-switching paths (24 atoms, 6 paths): 31 s on 4 vCPUs (Intel Xeon).", "Together these used 83 vCPU-minutes."]}}